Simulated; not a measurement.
{"formula": "TiNb3Sn2B2", "space_group": "P3m1", "property": "electric field gradients and quadrupole couplings", "method": {"name": "r²SCAN", "program": "our DFT code", "known_error": "In our tests on 74 crystals, 83 quadrupole couplings of various elements lay typically 10% from the measured ones, and within 25% four times in five, though small ones can be far off."}, "notes": ["The gradients are for atoms at rest. Vzz is the tensor's principal value of largest size. A coupling is the size of eQVzz/h, for the isotope's tabulated quadrupole moment Q (Stone, IAEA, INDC(NDS)-0833, 2021). A site's number counts its element's sites in the structure's order.", "Spin–orbit coupling is left out, which can move the gradients at and beside Sn. In our tests it moved some heavy elements' by next to nothing, and Bi's in Bi₂Se₃ by over half."], "caution": "Some of these results are doubtful; see the notes after them.", "values": {"sites": {"Ti": {"Vzz_1e21_V_per_m2": 2.24, "asymmetry": 0.0, "isotope": "49Ti", "quadrupole_coupling_size_MHz": 13.4, "highest_NQR_line_MHz": 2.87}, "Nb1": {"Vzz_1e21_V_per_m2": 2.53, "asymmetry": 0.0, "isotope": "93Nb", "quadrupole_coupling_size_MHz": 19.6, "highest_NQR_line_MHz": 3.26}, "Nb2": {"Vzz_1e21_V_per_m2": 3.28, "asymmetry": 0.0, "isotope": "93Nb", "quadrupole_coupling_size_MHz": 25.4, "highest_NQR_line_MHz": 4.23}, "Nb3": {"Vzz_1e21_V_per_m2": 3.78, "asymmetry": 0.0, "isotope": "93Nb", "quadrupole_coupling_size_MHz": 29.3, "highest_NQR_line_MHz": 4.88}, "Sn1": {"Vzz_1e21_V_per_m2": -27.6, "asymmetry": 0.0}, "Sn2": {"Vzz_1e21_V_per_m2": -28.9, "asymmetry": 0.0}, "B1": {"Vzz_1e21_V_per_m2": -0.03}, "B2": {"Vzz_1e21_V_per_m2": -0.01}}}, "structure": {"cell": {"a": 3.274, "c": 14.012}, "sites": [["Ti", "1a", 0, 0, 0], ["Nb", "1a", 0, 0, 0.3259], ["Nb", "1b", "1/3", "2/3", 0.5024], ["Nb", "1b", "1/3", "2/3", 0.8293], ["Sn", "1a", 0, 0, 0.6655], ["Sn", "1b", "1/3", "2/3", 0.1621], ["B", "1c", "2/3", "1/3", 0.414], ["B", "1c", "2/3", "1/3", 0.9171]], "relaxed_in": "r²SCAN", "starting_structure": "a calculated one from the Open Quantum Materials Database"}, "ground_state": {"method": "r²SCAN", "program": "our DFT code", "energy_above_hull_meV_per_atom": 49, "magnetic_order": "none"}, "repeats": [{"of": "a calculation of field gradients", "report": ["Electric field gradients at B, by VASP in r²SCAN, for the crystal at rest. Vzz is the tensor's principal value of largest size, in 10²¹ V/m², and η its asymmetry. C_Q is the size of eQVzz/h, for ¹¹B, which has spin 3/2 and Q = +40.59 mb. Every atom is held where it was in our DFT code's calculation of the field gradients.", "B1: Vzz = −0.023 along c and η = 0, so ¹¹B has C_Q = 0.022 MHz and its NQR line at 0.011 MHz.", "B2: Vzz = +0.009 along c and η = 0, so ¹¹B has C_Q = 0.009 MHz and its NQR line at 0.004 MHz.", "Of these sites B1 counts, since its gradient is the largest.", "Vzz at other sites: Ti +2.23, Nb1 +2.58, Nb2 +3.34, Nb3 +3.84, Sn1 −27.0, Sn2 −28.4.", "Spin–orbit coupling is left out, which can move the gradients at and beside Sn.", "In our tests in r²SCAN, gradients of under 10²¹ V/m² differed between the two codes by 0.09 × 10²¹ or more at one site in ten.", "The number of sites follows from the structure, which the repeat holds, so it isn't checked."]}], "notes_on_the_results": {"notes": ["By Löwdin's projections, B1's p orbital along the axis of Vzz holds 0.91 electrons, and the two across it 0.86 each on average; B2's p orbital along the axis of Vzz holds 0.95 electrons, and the two across it 0.89 each on average. These counts move charge from anions to cations, so they compare only between sites with like neighbours, and to about 0.03 electron. In our tests an imbalance of under 0.2 electron followed the gradient poorly.", "At Ti, Nb1, Nb2, Nb3, Sn1 and Sn2, a coarser mesh of k-points may change the gradient by up to a quarter, or by 0.04 × 10²¹ V/m² where it is small.", "At B1 the asymmetry comes out as 0.00, with Vzz along c, and 11B's coupling and highest NQR line as 0.032 and 0.016 MHz. Only Vzz is given as a value, and it shows only that the gradient is near zero, since in a metal so small a one may be mostly the k-mesh's noise.", "At B2 the asymmetry comes out as 0.00, with Vzz along c, and 11B's coupling and highest NQR line as 0.0054 and 0.0027 MHz. Only Vzz is given as a value, and it shows only that the gradient is near zero, since in a metal so small a one may be mostly the k-mesh's noise."]}, "run_times": {"this_property": ["Our DFT code, r²SCAN single point with electric field gradients, 2 runs (8 atoms): 11 s (1,805 k-points) and 24 s (3,528 k-points) on 16 vCPUs (AMD EPYC).", "Our DFT code, r²SCAN single point (8 atoms, 900 k-points): 32 s on 4 vCPUs (AMD EPYC).", "Together these used 11 vCPU-minutes."]}}